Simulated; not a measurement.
{"material": "β-Al₁.₅Ga₀.₅O₃/β-Ga₂O₃ on β-Al₀.₇₅Ga₁.₂₅O₃(−201)", "family": "junctions of β-Ga₂O₃'s alloys", "design": {"substrate": "beta-Al0.75Ga1.25O3", "face": "-201", "first": "beta-Al1.5Ga0.5O3", "second": "beta-Ga2O3"}, "junction": "β-Al₁.₅Ga₀.₅O₃/β-Ga₂O₃ on β-Al₀.₇₅Ga₁.₂₅O₃(−201)", "structure": "β-gallia", "substrate": "β-Al₀.₇₅Ga₁.₂₅O₃", "face": "(−201)", "method": {"program": "dft", "version": "0.2.0 for most permittivities and relaxations of superlattices", "settings": "PAW at 520 eV. Each layer is relaxed in r²SCAN as a strained bulk crystal. Its band edges are those of a dielectric-dependent hybrid, which is PBE0 with its share of exact exchange set once to the inverse of the layer's electronic permittivity in r²SCAN. r²SCAN adds the shifts from a finer k-mesh and from spin–orbit coupling. The potentials at the atoms of an r²SCAN superlattice line up the two layers, whose middles are held while the interfaces relax, and the barriers are the mean of its two interfaces'."}, "check_against_measurements": {"summary": "The barrier for electrons was compared with 10 measured junctions of β-(Al,Ga)₂O₃ on β-Ga₂O₃ (Bhuiyan et al., 2020, 2021 and 2023; Wakabayashi et al., 2018), each a valence offset from photoemission plus measured gaps, with up to 52% Al, which was rounded to eighths. Its mean error was 0.07 eV in a value and 0.12 eV in a change between two junctions, but nine of the ten come from one laboratory and are uncertain by 0.15 to 0.2 eV, and four are on (100), which isn't offered here since its calculated value depends by up to 0.2 eV on where the alloy's cell is cut. The barrier for holes, on which the type of alignment rests, failed its check, and the face's effect, alloys with In or more Al, other substrates and the gaps are unchecked.", "properties": {"barrier for electrons": {"bar": "met", "least_change_taken_as_resolved": "0.2 eV"}}, "failed": {"barrier for holes": "an error in a change of 0.133 eV, against a bar of 0.06 and 0.125 for predicting no change"}}, "warnings": "An alloy is one small ordered cell, the interfaces are undoped, and the atoms don't vibrate. Whether a layer could be grown, or would relax its strain, separate or take another structure, is untested.", "definitions": "The barrier for electrons is the second layer's conduction edge less the first's, and that for holes is the first's valence edge less the second's. Of the four methods, the last is the result, and the only one that the check against measurements speaks of. The substrate only sets the lattice in the plane. Strain is positive under tension, against a lattice that in an alloy is interpolated linearly between calculated ones.", "barriers_from_the_first_layer_into_the_second_eV": {"r²SCAN": {"electrons": -1.144, "holes": -0.028}, "HSE06": {"electrons": -1.064, "holes": -0.066}, "dielectric-dependent hybrid": {"electrons": -1.251, "holes": -0.399}, "that hybrid with spin–orbit coupling": {"electrons": -1.251, "holes": -0.398}}, "calculated_alignment": "straddling (type I)", "layers": [{"material": "β-Al₁.₅Ga₀.₅O₃", "is_an_ordered_model_of_an_alloy": true, "strains_along_the_cell_vectors_in_the_plane_percent": [1.43, 1.67], "principal_strains_in_the_plane_percent": [1.43, 1.67], "strain_along_the_growth_percent": -1.01, "mean_bonds_A": {"Al–O": 1.946, "Al–O in tetrahedra": 1.78, "Ga–O in tetrahedra": 1.846}, "electronic_permittivity_r2scan": 3.17, "share_of_exact_exchange": 0.315, "orbitals_of_the_edges_r2scan": {"valence": {"O 2p": 0.977, "Al 3p": 0.011}, "conduction": {"O 2s": 0.301, "O 2p": 0.081, "Al 3s": 0.272, "Al 3p": 0.014, "Ga 4s": 0.331}}, "gap_eV": {"r²SCAN": 4.312, "HSE06": 5.433, "dielectric-dependent hybrid": 6.859, "that hybrid with spin–orbit coupling": 6.859}, "structure_before_relaxing_A": {"symbols": ["O", "O", "O", "O", "O", "O", "O", "O", "O", "O", "O", "O", "Al", "Al", "Al", "Al", "Al", "Ga", "Al", "Ga"], "cell": [[14.530355, 0.0, 0.0], [0.0, 2.991, 0.0], [3.313194, 0.0, 4.533289]], "positions": [[3.232715, 0.0, 0.983724], [10.497892, 1.4955, 0.983724], [12.861749, 0.0, 0.997324], [5.596572, 1.4955, 0.997324], [8.085053, 0.0, 1.201322], [15.35023, 1.4955, 1.201322], [9.758497, 0.0, 3.331968], [2.493319, 1.4955, 3.331968], [4.9818, 0.0, 3.535966], [12.246978, 1.4955, 3.535966], [14.610835, 0.0, 3.549566], [7.345657, 1.4955, 3.549566], [4.9602, 0.0, 0.0272], [12.225378, 1.4955, 0.0272], [12.88335, 0.0, 4.50609], [5.618172, 1.4955, 4.50609], [14.498203, 0.0, 1.745316], [7.233026, 1.4955, 1.745316], [3.345347, 0.0, 2.787973], [10.610524, 1.4955, 2.787973]]}, "structure_after_relaxing_A": {"symbols": ["O", "O", "O", "O", "O", "O", "O", "O", "O", "O", "O", "O", "Al", "Al", "Al", "Al", "Al", "Ga", "Al", "Ga"], "cell": [[14.530355, 0.0, 0.0], [0.0, 2.991, 0.0], [3.39141, 0.0, 4.529193]], "positions": [[3.241822, -0.0, 1.018893], [10.574395, 1.4955, 0.944735], [12.953738, 0.0, 0.923368], [5.583313, 1.4955, 0.973707], [8.170483, 0.0, 1.1508], [15.35029, 1.4955, 1.213291], [9.751283, -0.0, 3.378393], [2.571476, 1.4955, 3.315902], [4.968028, -0.0, 3.605825], [12.338453, 1.4955, 3.555486], [14.679943, 0.0, 3.5103], [7.347371, 1.4955, 3.584458], [4.904323, -0.0, 0.032704], [12.262009, 1.4955, -0.016034], [13.017443, 0.0, 4.496489], [5.659757, 1.4955, 4.545227], [14.537829, 0.0, 1.712937], [7.259786, 1.4955, 1.7163], [3.383937, -0.0, 2.816256], [10.66198, 1.4955, 2.812893]]}}, {"material": "β-Ga₂O₃", "is_an_ordered_model_of_an_alloy": false, "strains_along_the_cell_vectors_in_the_plane_percent": [-1.4, -1.58], "principal_strains_in_the_plane_percent": [-1.58, -1.4], "strain_along_the_growth_percent": 1.17, "mean_bonds_A": {"Ga–O": 1.984, "Ga–O in tetrahedra": 1.837}, "electronic_permittivity_r2scan": 3.75, "share_of_exact_exchange": 0.267, "orbitals_of_the_edges_r2scan": {"valence": {"O 2p": 0.987, "Ga 3d": 0.008}, "conduction": {"O 2s": 0.322, "O 2p": 0.009, "Ga 4s": 0.652, "Ga 4p": 0.017}}, "gap_eV": {"r²SCAN": 3.139, "HSE06": 4.302, "dielectric-dependent hybrid": 5.209, "that hybrid with spin–orbit coupling": 5.21}, "structure_before_relaxing_A": {"symbols": ["O", "O", "O", "O", "O", "O", "O", "O", "O", "O", "O", "O", "Ga", "Ga", "Ga", "Ga", "Ga", "Ga", "Ga", "Ga"], "cell": [[14.530355, 0.0, 0.0], [0.0, 2.991, 0.0], [3.457627, 0.0, 4.73315]], "positions": [[3.264056, 0.0, 1.027094], [10.529234, 1.4955, 1.027094], [12.893525, 0.0, 1.041293], [5.628347, 1.4955, 1.041293], [8.123327, 0.0, 1.254285], [15.388505, 1.4955, 1.254285], [9.864655, 0.0, 3.478865], [2.599477, 1.4955, 3.478865], [5.094457, 0.0, 3.691857], [12.359635, 1.4955, 3.691857], [14.723926, 0.0, 3.706056], [7.458748, 1.4955, 3.706056], [4.961067, 0.0, 0.028399], [12.226244, 1.4955, 0.028399], [13.026915, 0.0, 4.704751], [5.761738, 1.4955, 4.704751], [14.55381, 0.0, 1.822263], [7.288632, 1.4955, 1.822263], [3.434172, 0.0, 2.910887], [10.69935, 1.4955, 2.910887]]}, "structure_after_relaxing_A": {"symbols": ["O", "O", "O", "O", "O", "O", "O", "O", "O", "O", "O", "O", "Ga", "Ga", "Ga", "Ga", "Ga", "Ga", "Ga", "Ga"], "cell": [[14.530355, 0.0, 0.0], [0.0, 2.991, 0.0], [3.385148, 0.0, 4.745493]], "positions": [[3.241927, 0.0, 1.023039], [10.507105, 1.4955, 1.023039], [12.870599, 0.0, 1.058849], [5.605421, 1.4955, 1.058849], [8.100633, 0.0, 1.255758], [15.365811, 1.4955, 1.255758], [9.81487, 0.0, 3.489735], [2.549692, 1.4955, 3.489735], [5.044904, 0.0, 3.686644], [12.310082, 1.4955, 3.686644], [14.673576, 0.0, 3.722454], [7.408399, 1.4955, 3.722454], [4.978464, 0.0, 0.01005], [12.243641, 1.4955, 0.01005], [12.93704, 0.0, 4.735443], [5.671862, 1.4955, 4.735443], [14.509825, 0.0, 1.867754], [7.244648, 1.4955, 1.867754], [3.405678, 0.0, 2.877739], [10.670855, 1.4955, 2.877739]]}}], "superlattice": {"thicknesses_A": {"β-Al₁.₅Ga₀.₅O₃": 13.6, "β-Ga₂O₃": 14.2}, "atoms_held": [1, 4, 7, 10, 13, 16, 19, 22, 25, 28, 31, 34, 37, 40, 43, 46, 49, 52, 55, 58, 61, 64, 67, 70, 73, 76, 79, 82, 85, 88, 91, 94, 97, 100, 103, 106, 109, 112, 115, 118], "structure_before_relaxing_A": {"symbols": ["O", "O", "O", "O", "O", "O", "O", "O", "O", "O", "O", "O", "O", "O", "O", "O", "O", "O", "O", "O", "O", "O", "O", "O", "O", "O", "O", "O", "O", "O", "O", "O", "O", "O", "O", "O", "Al", "Al", "Al", "Al", "Al", "Al", "Al", "Al", "Al", "Al", "Al", "Al", "Al", "Al", "Al", "Ga", "Ga", "Ga", "Al", "Al", "Al", "Ga", "Ga", "Ga", "O", "O", "O", "O", "O", "O", "O", "O", "O", "O", "O", "O", "O", "O", "O", "O", "O", "O", "O", "O", "O", "O", "O", "O", "O", "O", "O", "O", "O", "O", "O", "O", "O", "O", "O", "O", "Ga", "Ga", "Ga", "Ga", "Ga", "Ga", "Ga", "Ga", "Ga", "Ga", "Ga", "Ga", "Ga", "Ga", "Ga", "Ga", "Ga", "Ga", "Ga", "Ga", "Ga", "Ga", "Ga", "Ga"], "cell": [[14.530355, 0.0, 0.0], [0.0, 2.991, 0.0], [5.799319, 0.0, 27.824058]], "positions": [[3.241822, 0.0, 1.018893], [6.633232, 0.0, 5.548086], [10.024642, 0.0, 10.077279], [10.574395, 1.4955, 0.944735], [13.965805, 1.4955, 5.473928], [2.82686, 1.4955, 10.003121], [12.953738, 0.0, 0.923368], [1.814793, 0.0, 5.452561], [5.206203, 0.0, 9.981754], [5.583313, 1.4955, 0.973707], [8.974723, 1.4955, 5.5029], [12.366133, 1.4955, 10.032093], [8.170483, 0.0, 1.1508], [11.561893, 0.0, 5.679993], [14.953303, 0.0, 10.209186], [0.819935, 1.4955, 1.213291], [4.211345, 1.4955, 5.742484], [7.602755, 1.4955, 10.271677], [9.751283, 0.0, 3.378393], [13.142693, 0.0, 7.907586], [16.534103, 0.0, 12.436779], [2.571476, 1.4955, 3.315902], [5.962886, 1.4955, 7.845095], [9.354296, 1.4955, 12.374288], [4.968028, 0.0, 3.605825], [8.359438, 0.0, 8.135018], [11.750848, 0.0, 12.664211], [12.338453, 1.4955, 3.555486], [15.729863, 1.4955, 8.084679], [4.590918, 1.4955, 12.613872], [14.679943, 0.0, 3.5103], [3.540998, 0.0, 8.039493], [6.932408, 0.0, 12.568686], [7.347371, 1.4955, 3.584458], [10.738781, 1.4955, 8.113651], [14.130191, 1.4955, 12.642844], [4.904323, 0.0, 0.032704], [8.295733, 0.0, 4.561897], [11.687143, 0.0, 9.09109], [18.061328, 1.4955, 27.808024], [1.123064, 1.4955, 4.513159], [4.514474, 1.4955, 9.042352], [13.017443, 0.0, 4.496489], [16.408853, 0.0, 9.025682], [5.269908, 0.0, 13.554875], [5.659757, 1.4955, 4.545227], [9.051167, 1.4955, 9.07442], [12.442577, 1.4955, 13.603613], [14.537829, 0.0, 1.712937], [3.398884, 0.0, 6.24213], [6.790294, 0.0, 10.771323], [7.259786, 1.4955, 1.7163], [10.651196, 1.4955, 6.245493], [14.042606, 1.4955, 10.774686], [3.383937, 0.0, 2.816256], [6.775347, 0.0, 7.345449], [10.166757, 0.0, 11.874642], [10.66198, 1.4955, 2.812893], [14.05339, 1.4955, 7.342086], [2.914445, 1.4955, 11.871279], [13.416157, 0.0, 14.610618], [16.801305, 0.0, 19.356111], [5.656098, 0.0, 24.101604], [6.15098, 1.4955, 14.610618], [9.536128, 1.4955, 19.356111], [12.921276, 1.4955, 24.101604], [8.514474, 0.0, 14.646428], [11.899622, 0.0, 19.391921], [15.28477, 0.0, 24.137414], [15.779651, 1.4955, 14.646428], [4.634444, 1.4955, 19.391921], [8.019592, 1.4955, 24.137414], [3.744508, 0.0, 14.843337], [7.129656, 0.0, 19.58883], [10.514804, 0.0, 24.334323], [11.009686, 1.4955, 14.843337], [14.394834, 1.4955, 19.58883], [17.779982, 1.4955, 24.334323], [5.458745, 0.0, 17.077314], [8.843893, 0.0, 21.822807], [12.229041, 0.0, 26.5683], [12.723922, 1.4955, 17.077314], [16.10907, 1.4955, 21.822807], [19.494218, 1.4955, 26.5683], [15.219134, 0.0, 17.274223], [18.604282, 0.0, 22.019716], [7.459075, 0.0, 26.765209], [7.953957, 1.4955, 17.274223], [11.339105, 1.4955, 22.019716], [14.724253, 1.4955, 26.765209], [10.317451, 0.0, 17.310033], [13.702599, 0.0, 22.055526], [17.087747, 0.0, 26.801019], [17.582629, 1.4955, 17.310033], [6.437422, 1.4955, 22.055526], [9.82257, 1.4955, 26.801019], [15.152694, 0.0, 13.597629], [4.007487, 0.0, 18.343122], [7.392635, 0.0, 23.088615], [7.887516, 1.4955, 13.597629], [11.272664, 1.4955, 18.343122], [14.657812, 1.4955, 23.088615], [8.580915, 0.0, 18.323022], [11.966063, 0.0, 23.068515], [15.351211, 0.0, 27.814008], [15.846092, 1.4955, 18.323022], [19.23124, 1.4955, 23.068515], [8.086033, 1.4955, 27.814008], [10.1537, 0.0, 15.455333], [13.538848, 0.0, 20.200826], [16.923996, 0.0, 24.946319], [17.418878, 1.4955, 15.455333], [6.273671, 1.4955, 20.200826], [9.658819, 1.4955, 24.946319], [13.579908, 0.0, 16.465318], [16.965056, 0.0, 21.210811], [5.819849, 0.0, 25.956304], [6.31473, 1.4955, 16.465318], [9.699878, 1.4955, 21.210811], [13.085026, 1.4955, 25.956304]]}, "structure_after_relaxing_A": {"symbols": ["O", "O", "O", "O", "O", "O", "O", "O", "O", "O", "O", "O", "O", "O", "O", "O", "O", "O", "O", "O", "O", "O", "O", "O", "O", "O", "O", "O", "O", "O", "O", "O", "O", "O", "O", "O", "Al", "Al", "Al", "Al", "Al", "Al", "Al", "Al", "Al", "Al", "Al", "Al", "Al", "Al", "Al", "Ga", "Ga", "Ga", "Al", "Al", "Al", "Ga", "Ga", "Ga", "O", "O", "O", "O", "O", "O", "O", "O", "O", "O", "O", "O", "O", "O", "O", "O", "O", "O", "O", "O", "O", "O", "O", "O", "O", "O", "O", "O", "O", "O", "O", "O", "O", "O", "O", "O", "Ga", "Ga", "Ga", "Ga", "Ga", "Ga", "Ga", "Ga", "Ga", "Ga", "Ga", "Ga", "Ga", "Ga", "Ga", "Ga", "Ga", "Ga", "Ga", "Ga", "Ga", "Ga", "Ga", "Ga"], "cell": [[14.530355, 0.0, 0.0], [0.0, 2.991, 0.0], [5.799319, 0.0, 27.824058]], "positions": [[3.299807, 0.0, 1.006386], [6.633232, 0.0, 5.548086], [10.025748, 0.0, 10.076974], [10.597403, 1.4955, 0.948721], [13.965805, 1.4955, 5.473928], [2.832267, 1.4955, 9.99623], [12.942923, -0.0, 0.918453], [1.814793, 0.0, 5.452561], [5.201672, 0.0, 9.98494], [5.594557, 1.4955, 0.923648], [8.974723, 1.4955, 5.5029], [12.366717, 1.4955, 10.031561], [8.120291, -0.0, 1.166068], [11.561893, 0.0, 5.679993], [14.957132, 0.0, 10.211064], [0.777533, 1.4955, 1.202899], [4.211345, 1.4955, 5.742484], [7.603133, 1.4955, 10.286826], [9.747454, -0.0, 3.376515], [13.142693, 0.0, 7.907586], [16.584295, 0.0, 12.421511], [2.571098, 1.4955, 3.300753], [5.962886, 1.4955, 7.845095], [9.396698, 1.4955, 12.38468], [4.972559, -0.0, 3.602639], [8.359438, 0.0, 8.135018], [11.761662, 0.0, 12.669126], [12.337869, 1.4955, 3.556018], [15.729863, 1.4955, 8.084679], [4.579673, 1.4955, 12.663931], [14.678838, -0.0, 3.510605], [3.540998, 0.0, 8.039493], [6.874424, -0.0, 12.581193], [7.341963, 1.4955, 3.591349], [10.738781, 1.4955, 8.113651], [14.107182, 1.4955, 12.638858], [4.946667, -0.0, -0.032337], [8.295733, 0.0, 4.561897], [11.688471, 0.0, 9.090974], [18.063991, 1.4955, 27.798737], [1.123064, 1.4955, 4.513159], [4.512964, 1.4955, 9.038965], [13.016114, -0.0, 4.496605], [16.408853, 0.0, 9.025682], [5.227563, 0.0, 13.619916], [5.661267, 1.4955, 4.548614], [9.051167, 1.4955, 9.07442], [12.439913, 1.4955, 13.6129], [14.510598, -0.0, 1.714763], [3.398884, 0.0, 6.24213], [6.781966, 0.0, 10.782839], [7.227781, 1.4955, 1.727932], [10.651196, 1.4955, 6.245493], [14.044301, 1.4955, 10.777548], [3.392265, -0.0, 2.80474], [6.775347, 0.0, 7.345449], [10.193988, 0.0, 11.872816], [10.660285, 1.4955, 2.810031], [14.05339, 1.4955, 7.342086], [2.94645, 1.4955, 11.859647], [13.364679, -0.0, 14.623167], [16.801305, 0.0, 19.356111], [5.654843, 0.0, 24.105113], [6.133801, 1.4955, 14.607227], [9.536128, 1.4955, 19.356111], [12.91487, 1.4955, 24.110483], [8.527421, 0.0, 14.644756], [11.899622, 0.0, 19.391921], [15.289232, -0.0, 24.133067], [15.778232, 1.4955, 14.689986], [4.634444, 1.4955, 19.391921], [8.017464, 1.4955, 24.139051], [3.798673, 0.0, 14.826456], [7.129656, 0.0, 19.58883], [10.510459, -0.0, 24.333133], [11.051817, 1.4955, 14.851315], [14.394834, 1.4955, 19.58883], [17.778533, 1.4955, 24.32018], [5.46309, 0.0, 17.078504], [8.843893, 0.0, 21.822807], [12.174877, -0.0, 26.585181], [12.725372, 1.4955, 17.091457], [16.10907, 1.4955, 21.822807], [19.452088, 1.4955, 26.560322], [15.214673, 0.0, 17.27857], [18.604282, 0.0, 22.019716], [7.446128, -0.0, 26.766881], [7.956086, 1.4955, 17.272586], [11.339105, 1.4955, 22.019716], [14.725673, 1.4955, 26.721651], [10.318707, -0.0, 17.306524], [13.702599, 0.0, 22.055526], [17.139226, 0.0, 26.78847], [17.589035, 1.4955, 17.301154], [6.437422, 1.4955, 22.055526], [9.839748, 1.4955, 26.80441], [15.109751, 0.0, 13.662298], [4.007487, 0.0, 18.343122], [7.391132, -0.0, 23.089353], [7.883017, 1.4955, 13.604506], [11.272664, 1.4955, 18.343122], [14.658204, 1.4955, 23.092222], [8.582418, 0.0, 18.322284], [11.966063, 0.0, 23.068515], [15.394153, -0.0, 27.749339], [15.8457, 1.4955, 18.319415], [19.23124, 1.4955, 23.068515], [8.090532, 1.4955, 27.807131], [10.180527, 0.0, 15.449261], [13.538848, 0.0, 20.200826], [16.930647, -0.0, 24.935483], [17.456574, 1.4955, 15.440575], [6.273671, 1.4955, 20.200826], [9.65617, 1.4955, 24.944803], [13.573258, 0.0, 16.476154], [16.965056, 0.0, 21.210811], [5.793023, -0.0, 25.962376], [6.317379, 1.4955, 16.466834], [9.699878, 1.4955, 21.210811], [13.04733, 1.4955, 25.971062]]}}, "run_times": ["r²SCAN relaxation of a strained layer in the DFT code, 2 runs (20 atoms): 27 to 29 s each on 16 vCPUs (AMD EPYC).", "r²SCAN bands and permittivity of a strained layer in the DFT code, 2 runs (20 atoms): 37 to 46 s each on 16 vCPUs (AMD EPYC).", "r²SCAN, HSE06, dielectric-dependent hybrid and spin–orbit levels of a strained layer in the DFT code, 2 runs (20 atoms): 56 to 91 s each on 16 vCPUs (AMD EPYC).", "r²SCAN relaxation of the superlattice (120 atoms): 117 s on 16 vCPUs (AMD EPYC)."]}